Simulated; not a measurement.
{"formula": "CuC3NH4I", "space_group": "P-1", "property": "point defect", "of": {"defect": "H vacancy", "site": ["H", "2i", 0.2705, 0.4176, 0.032]}, "method": {"name": "DD-RSH-CAM supercell at one k-point, with the atoms held where r²SCAN+rVV10 left them after a search in PBEsol, and corrected for its size", "program": "VASP 6.6.1, with our DFT code for the band gap and the permittivities, and pydefect 0.10.1 for the correction"}, "notes": ["The remaining notes are on the crystal's structure and ground state.", "Another structure of this formula may hold other molecules, as an isomer does, and then isn't a form of the same compound.", "r²SCAN binds monovalent Cu in halides too weakly against divalent Cu and the metal, by 0.3 to 0.5 eV for each Cu atom in our tests against measurement. So it makes the real CuCl, CuBr and CuI unstable, and halides with less Cu too stable.", "r²SCAN+rVV10 puts Cu's and Ag's filled d levels too high, so such a compound's gap is typically 0.6 to 1.1 eV too narrow, and can close."], "caution": "Some of these results are doubtful; see the notes after them.", "values": {"host_band_gap_eV": 3.36, "stable_charges": [0, -1], "transition_levels": [{"charges": "0/-1", "above_valence_band_eV": 2.61, "below_conduction_band_eV": 0.75}]}, "structure": {"cell": {"a": 4.204, "b": 7.983, "c": 8.173, "alpha": 111.43, "beta": 102.87, "gamma": 93.07}, "sites": [["N", "2i", 0.1155, 0.1502, 0.1651], ["H", "2i", 0.1502, -0.0078, 0.7299], ["H", "2i", 0.2705, 0.4176, 0.032], ["H", "2i", 0.3819, 0.6455, 0.8532], ["H", "2i", 0.5077, 0.2731, 0.9037], ["Cu", "2i", 0.2769, 0.3587, 0.404], ["C", "2i", 0.0817, 0.9958, 0.8513], ["C", "2i", 0.1998, 0.1461, 0.0137], ["C", "2i", 0.4131, 0.3055, 0.0239], ["I", "2i", 0.1716, 0.6832, 0.407]], "relaxed_in": "r²SCAN+rVV10", "starting_structure": "a measured one from the Crystallography Open Database"}, "ground_state": {"method": "r²SCAN+rVV10", "program": "our DFT code", "energy_above_hull_meV_per_atom": 189, "magnetic_order": "none"}, "notes_on_the_results": {"notes": ["Charges from +3 to −1 were calculated, in a supercell of 100 atoms whose images lie 10.3 Å apart. There, at one mean-value k-point, away from Γ, VASP relaxed nine defect structures with PBEsol, and then, with r²SCAN+rVV10, the best at each charge that the defect held. A relaxation stops, often at its first step in the second functional, once it is predicted to gain under 4 meV more in the first or 8 meV in the second, and that gain is counted. One that runs out of steps may have up to 50 meV left. The size correction (after Kumagai and Oba) uses a static permittivity of 4.2 to 5.9 by axis. Of three sites it is on the one that is lowest at a charge of +1, by 0.46 and 0.79 eV in PBEsol. Its other charges were started only there, and on another site its levels may differ. Of the four sites that H has, only three were calculated.", "VASP then ran DD-RSH-CAM on three of the defect's structures and on the perfect cell, with the atoms held. Those are the states that were stable in r²SCAN or might become so, and the hybrid hasn't tested any other charge. The valence-band top is the perfect cell's highest level, moved by r²SCAN's step from its k-point to the true top, and the gap of 3.4 eV is DD-RSH-CAM's by our DFT code. These values leave out spin–orbit coupling, which narrows the ground state's gap by 0.06 eV. DD-RSH-CAM's share of exact exchange falls from 100% at short range to 24% at long range, which is the inverse of the crystal's electronic permittivity, and is half way between at 0.4 Å. In our tests DD-RSH-CAM gives Cu₂O its measured gap, but makes those of CuCl, CuBr and CuI 0.5 to 0.8 eV too wide.", "As the Fermi level rises through the gap, the defect's charge goes from 0 to −1. (0/−1) lies 2.61 eV above the valence-band top and 0.75 eV below the conduction-band bottom. No positive state was found to be stable in the gap (though the crossing (+1/0) lies only 0.31 eV inside the valence band).", "Counting from the valence-band top, the study from r²SCAN+rVV10's energies, in HSE06's gap of 2.0 eV, has (0/−1) at 1.58 eV. That puts (0/−1) 0.45 eV below HSE06's conduction-band bottom. Not all of that study's levels are settled.", "At a charge of 0, with one unpaired electron and 57% of the atoms' spin on two C and one N, its nearest C (at first 1.09 Å away) moves about 0.05 Å outwards. At a charge of −1, its nearest C (at first 1.09 Å away) moves about 0.15 Å outwards.", "At a charge of +1, DD-RSH-CAM leaves a force of 1.4 eV/Å, net of any in the perfect cell, on an atom of a localised state that misses being stable by 0.31 eV, so that state might gain up to some tenths of an eV by relaxing.", "The remaining notes are on the crystal's structure and ground state.", "Its volume ends 6% smaller than in the measured structure from which it began. The calculation leaves out thermal and zero-point expansion.", "Another structure of this formula, a measured one (COD 7217320) in space group Pcca, lies 5 meV per atom below the crystal."], "on_the_method": {"known_error": "This sort of defect wasn't checked systematically, but donors' levels deeper than 0.1 eV were 0.4 eV from measured ones on average, and anion vacancies' 0.2 eV."}}, "run_times": {"this_property": ["Our DFT code, r²SCAN DFPT permittivity and Born charges with their ground state (20 atoms, 112 k-points, further k-points of its own for the field's response): 46 s on 16 vCPUs (Intel Xeon).", "Our DFT code, RPA@r²SCAN dielectric matrix at one q-point with its ground state (20 atoms, 2 k-points, 1,027 empty bands, 150 eV screening cutoff): 25 s on 16 vCPUs (Intel Xeon).", "Our DFT code, DD-RSH-CAM single point (20 atoms, 72 k-points): 4.9 min on 16 vCPUs (Intel Xeon).", "Our DFT code, DD-RSH-CAM's screened stand-in single point with band energies (20 atoms, 72 k-points, bands at 5 k-points): 4.2 min on 16 vCPUs (Intel Xeon).", "Our DFT code, r²SCAN single point (20 atoms, 48 k-points): 27 s on 4 vCPUs (Intel Xeon).", "Our DFT code, r²SCAN single point (20 atoms, 168 k-points): 22 s on 16 vCPUs (Intel Xeon).", "Our DFT code, r²SCAN single point with band energies, 4 runs (20 atoms): from 8 s (48 k-points, bands at 30 k-points) to 12 s (48 k-points, bands at 170 k-points) on 16 vCPUs (Intel Xeon), summing to 41 s.", "Our DFT code, HSE06 single point with band energies (20 atoms, 72 k-points, bands at 6 k-points): 5.3 min on 16 vCPUs (Intel Xeon).", "Our DFT code, r²SCAN DFPT Γ-point phonons, permittivity and Born charges with their ground state (20 atoms, 112 k-points, further k-points of its own for the field's response): 2.0 min on 16 vCPUs (Intel Xeon).", "pydefect, finite-size charge corrections, 11 runs: 2 to 3 s each on 4 vCPUs, summing to 24 s.", "Its runs, timed or not, include those on the perfect crystal, and the semilocal search for the defect's structures."]}}